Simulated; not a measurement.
{"formula": "TbFe2B2", "space_group": "I4/mmm", "property": "magnetic ground state among collinear orders", "method": {"name": "r²SCAN", "program": "our DFT code", "known_error": "On metals of V to Ni other than oxides and halides in our tests, it told rightly whether a magnet has a net moment or is an antiferromagnet in 82 of 96, made strong magnets' net moments 14% too large on average, and gave moments to 13 of 22 that have no magnetic order. Its competing phases and elements may have used one too. Put on one zero, their energies agreed within 0.13 meV per atom in nine of ten, but about one magnetic run in fifty ended in another state."}, "notes": ["The moments are spins alone, and a site's is that within a sphere whose radius is about 0.4 of its atom's shortest bond.", "Tb is calculated as trivalent, with its 4f electrons held in the core, so their moment and levels are left out. Its PAW file is pslibrary's, regenerated with an added f projector that was set by agreement with VASP.", "r²SCAN puts the magnetic metals Cr, Fe and Co too low in energy beside many of their compounds, so one that has been made can seem unstable, most of all where that element is among its competing phases.", "r²SCAN can give a metal moments that are too large, or that the real one lacks, and can choose the wrong order."], "caution": "Some of these results are doubtful; see the notes after them.", "structure": {"cell": {"a": 3.488, "c": 9.936}, "sites": [["Tb", "2a", 0, 0, 0], ["Fe", "4d", 0, 0.5, 0.25], ["B", "4e", 0, 0, 0.3602]], "relaxed_in": "r²SCAN", "starting_structure": "a calculated one from the Materials Project"}, "values": {"magnetic_order_without_4f_moments": "antiferromagnetic", "kind_of_order_is_decided_in_this_method": false, "net_moment_without_4f_moments_μB_per_formula_unit": 0.0, "site_moments_without_4f_moments_μB": {"Fe": [1.63, -1.63], "B": [0.12, -0.12]}, "list_of_orders": [{"order": "parallel spins", "energy_meV_per_magnetic_atom": 0}, {"order": "the ground state's order (spins opposed in none of the Fe–Fe pairs at 2.45 Å and all at 5.01 Å)", "energy_meV_per_magnetic_atom": 3.3}, {"order": "spins opposed in 1/4 of the Fe–Fe pairs at 2.45 Å and none at 5.01 Å", "energy_meV_per_magnetic_atom": 100}, {"order": "spins opposed in half of the Fe–Fe pairs at 2.45 Å and half at 5.01 Å", "energy_meV_per_magnetic_atom": 135}, {"order": "spins opposed in all of the Fe–Fe pairs at 2.45 Å and none at 5.01 Å", "energy_meV_per_magnetic_atom": 239}]}, "ground_state": {"method": "r²SCAN", "program": "our DFT code", "energy_above_hull_meV_per_atom": 51}, "notes_on_the_results": {"notes": ["By their coarse meshes of k-points, the list's energies can be several meV off.", "The magnetic order is undecided, since the lowest states are too close to rank with confidence. One of them has a net moment of 2.9 μB per formula unit, and the values are for another. Spins are parallel out to 4.93 Å, and opposed in all of the Fe–Fe pairs at 4.97 Å and in none at 5.51 Å. The spins form alternating (001) layers, 5.0 Å apart.", "This is the lowest state found from 15 collinear starts. The list's distances and energies, per Fe, are from rougher runs with fewer k-points, on the structure relaxed from parallel spins. With the two compared states relaxed and with the full k-points, this state lies 0.4 meV per Fe below parallel spins. The list leaves out further states, from +142 up."]}}